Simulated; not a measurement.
{"formula": "La2CuAu", "space_group": "Amm2", "property": "Mössbauer parameters", "of": {"nucleus": "197Au"}, "method": {"name": "r²SCAN", "program": "dft", "known_error": "Those of linear gold(I) were 11 to 38% too small, and those of square-planar gold(III) up to 1.9 mm/s off, most of all where the measured one is near zero."}, "notes": ["Spin–orbit coupling is left out, which can move the gradients at and beside Au. In our tests it moved some heavy elements' by next to nothing, and Bi's in Bi₂Se₃ by over half.", "The line was fitted to shifts from −1.47 to +2.45 mm/s, so one outside that range may be further off."], "values": {"sites": {"Au": {"isomer_shift_mm_per_s": null, "quadrupole_splitting_mm_per_s": 2.62, "Vzz_1e21_V_per_m2": 24.7, "asymmetry": 0.0, "Vzz_axis": "along b"}}}, "structure": {"cell": {"a": 4.703, "b": 3.971, "c": 11.388}, "sites": [["La", "2a", 0, 0, 0], ["La", "2b", 0.5, 0, 0.2714], ["Cu", "2a", 0, 0, 0.7121], ["Au", "2b", 0.5, 0, 0.5591]], "relaxed_in": "r²SCAN", "starting_structure": "a calculated one from the Alexandria database"}, "ground_state": {"method": "r²SCAN", "program": "dft", "energy_above_hull_meV_per_atom": 19, "magnetic_order": "none"}, "notes_on_the_results": {"notes": ["The parameters are for atoms at rest. Velocities are for the γ ray of 77.3 keV. The splitting has the sign of eQVzz, for the ground level's tabulated quadrupole moment Q of +547 mb (Stone, IAEA, INDC(NDS)-0833, 2021).", "At Au the isomer shift comes out as +7.26 mm/s.", "By Löwdin's projections in the DFT code, Au's d orbitals hold 9.54 electrons, and dxy + dx²−y² − (dxz + dyz)/2 − dz² is −0.01, with z along the axis of Vzz. These counts move charge from anions to cations, so they compare only between sites with like neighbours, and to about 0.03 electron. A positive imbalance makes Vzz more positive, but uneven p orbitals, which aren't counted, often outweigh it.", "The isomer shift is against a source in Pt, from the density at the nucleus by a straight line that is fitted to the measured shifts of 12 sites. It misses those by nearly a fifth of their range, so the shift isn't given as a value.", "The remaining notes are on the crystal's structure and ground state.", "The crystal's relaxation began in space group Pm with 4 atoms in the primitive cell, and ended within 0.03 Å of the higher symmetry of space group Amm2.", "Another structure of this formula, one from OQMD in space group Pmn2_1, lies 7 meV per atom below the crystal."]}, "run_times": {"this_property": ["r²SCAN single point with electric field gradients (4 atoms, 9,520 k-points): 6.8 min on 16 vCPUs (Intel Xeon).", "r²SCAN single point with electric field gradients on a coarser k-mesh as a check (4 atoms, 3,600 k-points): 57 s on 4 vCPUs (Intel Xeon).", "r²SCAN single point (4 atoms, 1,920 k-points): 31 s on 16 vCPUs (Intel Xeon).", "Together these used 2.0 vCPU-hours."]}}